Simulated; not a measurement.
{"formula": "C19H18ClNO", "space_group": "P-1", "property": "relaxed structure and formation energy", "method": {"name": "r²SCAN+rVV10", "program": "dft", "known_error": "On molecular and organic crystals with hydrogen in our tests, none with a Hubbard U, it put 14 formation energies 0.1 eV per atom below their measured enthalpies, and made volumes 5% too small, on average. Its competing phases and elements may have used any of our builds. Put on one zero, their energies agreed within 0.13 meV per atom in nine of ten, but about one magnetic run in fifty ended in another state."}, "notes": ["The hull is built from a list of measured and predicted phases of these elements, in the same method. Most of those were relaxed by a learned potential and then loosely by DFT, which in a few left the potential's cell as it was.", "The formation energy leaves out zero-point energy, which matters with so much hydrogen, and in our tests those of compounds rich in N–H bonds lay 0.06 to 0.19 eV per atom below their measured enthalpies.", "The cohesive energy is relative to free atoms, and not to free molecules.", "An organic compound can lie far above the hull and still keep, since its bonds change only over high barriers.", "The groups are judged by their atoms' distances, and leave out bonds to metals.", "A label such as C1 counts that element's sites, in the structure's order.", "The formation energy is relative to graphite, H₂ molecules, O₂ molecules, N₂ molecules and Cl₂ molecules.", "Our list of phases has no other structure of this formula, so none was compared.", "In a crystal of molecules, the gap in r²SCAN+rVV10 was typically 35 to 45% narrower than by G₀W₀ in our tests."], "values": {"formation_energy_eV_per_atom": -0.108, "energy_above_hull_meV_per_atom": 174, "cohesive_energy_eV_per_atom": 5.05, "band_gap_eV": 2.95, "gap_is_direct": true, "least_direct_gap_eV": 2.95, "density_g_per_cm3": 1.41, "volume_Å3_per_atom": 9.18, "magnetic_order": "none", "covalent_groups_of_non_metals_per_formula_unit": {"C19H18NO": 1}, "dimensions_of_bonding": 0, "is_polar": false, "nearest_neighbours_Å": {"H–O": 0.98, "H–N": 1.04, "C–H": 1.08, "C–C": 1.38, "C–O": 1.41, "H–Cl": 2.08}, "neighbours": {"C1, C2, C5, C6, C7, C8, C13, C15, C16, C17, C18 and C19": "1 H at 1.08 to 1.09 Å and 2 C at 1.38 to 1.40 Å (C–C–C 120 to 121°)", "C3 and C11": "1 H at 1.08 Å, 1 N at 1.34 Å and 1 C at 1.38 Å (N–C–C 120°)", "C4, C10 and C14": "3 C at 1.39 to 1.53 Å", "C9": "2 H at 1.09 and 1.10 Å (107° apart) and 2 C at 1.50 and 1.55 Å (C–C–C 114°)", "C12": "1 O at 1.41 Å and 3 C (2 at 1.53 and 1 at 1.55 Å)", "H1, H2, H3, H4, H5, H6, H7, H8, H9, H10, H12, H13, H14, H15, H16 and H17": "1 C at 1.08 to 1.10 Å", "H11": "1 N at 1.04 Å, facing 1 Cl at 2.24 Å (N–H···Cl 144°)", "H18": "1 O at 0.98 Å, facing 1 Cl at 2.08 Å (O–H···Cl 170°)", "O": "1 H at 0.98 Å and 1 C at 1.41 Å", "N": "1 H at 1.04 Å and 2 C at 1.34 Å (C–N–C 122°)", "Cl": "1 H at 2.08 Å"}, "lowest_mixture_of_other_formulas": [{"formula": "C", "share_of_atoms": 0.4}, {"formula": "CH4", "space_group": "I-43m", "share_of_atoms": 0.375, "formation_energy_eV_per_atom": -0.258, "structure_is_from": "the Materials Project"}, {"formula": "NH4Cl", "space_group": "P-43m", "share_of_atoms": 0.15, "formation_energy_eV_per_atom": -0.706, "structure_is_from": "the Materials Project"}, {"formula": "H2O", "space_group": "R-3", "share_of_atoms": 0.075, "formation_energy_eV_per_atom": -1.067, "structure_is_from": "the Materials Project"}], "energy_above_that_mixture_meV_per_atom": 174}, "structure": {"cell": {"a": 6.228, "b": 8.4, "c": 15.068, "alpha": 102.25, "beta": 92.35, "gamma": 106.51}, "sites": [["C", "2i", 0.0159, 0.2901, 0.3453], ["C", "2i", 0.0151, 0.6969, 0.563], ["C", "2i", 0.0403, 0.8028, 0.1138], ["C", "2i", 0.1122, 0.1068, 0.1605], ["C", "2i", 0.0997, 0.9144, 0.8835], ["C", "2i", 0.158, 0.307, 0.4995], ["C", "2i", 0.1818, 0.9615, 0.1573], ["C", "2i", 0.205, 0.6865, 0.3047], ["C", "2i", 0.2141, 0.4309, 0.1853], ["C", "2i", 0.2243, 0.2858, 0.3158], ["C", "2i", 0.2352, 0.0757, 0.9261], ["C", "2i", 0.2654, 0.2797, 0.216], ["C", "2i", 0.3072, 0.8451, 0.3632], ["C", "2i", 0.33, 0.6022, 0.2478], ["C", "2i", 0.3363, 0.1597, 0.6914], ["C", "2i", 0.3639, 0.3002, 0.47], ["C", "2i", 0.3973, 0.2909, 0.3787], ["C", "2i", 0.4394, 0.3186, 0.7499], ["C", "2i", 0.4625, 0.0783, 0.6344], ["H", "2i", 0.0332, 0.4127, 0.1806], ["H", "2i", 0.025, 0.6264, 0.3021], ["H", "2i", 0.0811, 0.6847, 0.1085], ["H", "2i", 0.1217, 0.7146, 0.7029], ["H", "2i", 0.1343, 0.3183, 0.5711], ["H", "2i", 0.1734, 0.6865, 0.5392], ["H", "2i", 0.1627, 0.8079, 0.8865], ["H", "2i", 0.1568, 0.0987, 0.69], ["H", "2i", 0.2083, 0.9098, 0.4069], ["H", "2i", 0.2636, 0.4285, 0.1161], ["H", "2i", 0.269, 0.3338, 0.954], ["H", "2i", 0.3448, 0.9724, 0.1903], ["H", "2i", 0.3417, 0.3828, 0.7943], ["H", "2i", 0.4025, 0.1041, 0.9604], ["H", "2i", 0.3817, 0.9558, 0.5883], ["H", "2i", 0.4415, 0.7101, 0.6447], ["H", "2i", 0.4996, 0.306, 0.5192], ["H", "2i", 0.4647, 0.6842, 0.8498], ["O", "2i", 0.4927, 0.2858, 0.2081], ["N", "2i", 0.1635, 0.2117, 0.9259], ["Cl", "2i", 0.3165, 0.6111, 0.9618]], "relaxed_in": "r²SCAN+rVV10", "before_relaxation": {"source": "a measured one from the Crystallography Open Database", "space_group": "P-1", "cell": {"a": 6.322, "b": 8.448, "c": 15.349, "alpha": 102.22, "beta": 92.54, "gamma": 106.21}, "sites": [["C", "2i", 0.0134, 0.2808, 0.3428], ["C", "2i", 0.0154, 0.7054, 0.5672], ["C", "2i", 0.0337, 0.7981, 0.1119], ["C", "2i", 0.1033, 0.0998, 0.1595], ["C", "2i", 0.1055, 0.9215, 0.8833], ["C", "2i", 0.1578, 0.3024, 0.4939], ["C", "2i", 0.1724, 0.955, 0.1552], ["C", "2i", 0.2011, 0.6776, 0.3034], ["C", "2i", 0.2053, 0.4228, 0.1845], ["C", "2i", 0.2183, 0.2792, 0.3129], ["C", "2i", 0.2385, 0.0813, 0.9252], ["C", "2i", 0.255, 0.2715, 0.2142], ["C", "2i", 0.3038, 0.8349, 0.3607], ["C", "2i", 0.3217, 0.5935, 0.2465], ["C", "2i", 0.3491, 0.1712, 0.6946], ["C", "2i", 0.36, 0.2986, 0.4646], ["C", "2i", 0.391, 0.2885, 0.3747], ["C", "2i", 0.4519, 0.3287, 0.7522], ["C", "2i", 0.471, 0.0904, 0.6382], ["H", "2i", 0.0434, 0.4056, 0.1808], ["H", "2i", 0.0466, 0.6268, 0.3029], ["H", "2i", 0.0807, 0.6998, 0.1091], ["H", "2i", 0.1072, 0.7276, 0.6989], ["H", "2i", 0.1373, 0.3102, 0.5554], ["H", "2i", 0.1543, 0.7012, 0.5473], ["H", "2i", 0.1558, 0.8256, 0.8835], ["H", "2i", 0.1949, 0.1193, 0.6941], ["H", "2i", 0.2197, 0.8908, 0.399], ["H", "2i", 0.2505, 0.4238, 0.1236], ["H", "2i", 0.254, 0.315, 0.9496], ["H", "2i", 0.3152, 0.9651, 0.1822], ["H", "2i", 0.3674, 0.3834, 0.7909], ["H", "2i", 0.3815, 0.0958, 0.9536], ["H", "2i", 0.4001, 0.9835, 0.5986], ["H", "2i", 0.4684, 0.712, 0.6446], ["H", "2i", 0.4786, 0.3029, 0.5061], ["H", "2i", 0.482, 0.694, 0.8425], ["O", "2i", 0.4795, 0.2756, 0.2058], ["N", "2i", 0.1669, 0.2161, 0.9261], ["Cl", "2i", 0.32, 0.6131, 0.96]]}}, "measured": ["Measured at an unlisted temperature: a = 6.322 Å, b = 8.448 Å, c = 15.349 Å, α = 102.22°, β = 92.54° and γ = 106.21° (New Journal of Chemistry, 2010; COD 7053291). The relaxed volume is 4.0% smaller. In the measured cell, the relaxed fractional coordinates put every atom but H within 0.11 Å of its measured place, and every H within 0.26 Å. A measured place of H is often rough, above all where it was found with X-rays, which hardly see H and put it too near the atom that it is bonded to."], "notes_on_the_results": {"notes": ["DFT reaches this structure both by itself and after a learned potential has taken the relaxation's first steps. No distortion of lower symmetry was looked for, except any that an order of spins or orbitals brings, so the crystal may be unstable against one.", "The strongest bonds, judged by their lengths, form separate C₁₉H₁₈ON groups and single Cl atoms, and the shortest contact between those is H–Cl at 2.08 Å. Between atoms other than H it is O–Cl at 3.05 Å.", "No moments survive from a start with parallel spins.", "The band gap is direct, at the zone-boundary point k = (0.5, 0, 0). Here k is in the reciprocal axes of the conventional cell."]}, "run_times": {"relaxation_and_ground_state": ["The learned potential PET-MAD, first guess at the structure, which DFT may not use (80 atoms): 68 s on 4 vCPUs (AMD EPYC).", "r²SCAN+rVV10 single point, 2 runs (80 atoms, 18 k-points, spin-polarised): 13 to 17 s each on 16 vCPUs (AMD EPYC).", "r²SCAN+rVV10 relaxation, 4 runs (80 atoms): from 20 s (12 k-points, 6 steps) to 43 s (18 k-points, 13 steps) on 16 vCPUs (AMD EPYC), summing to 2.0 min.", "r²SCAN+rVV10 single point with band energies, 2 runs (80 atoms, 18 k-points): 14 s (bands at 7 k-points) and 30 s (bands at 70 k-points) on 16 vCPUs (AMD EPYC).", "Together these used 57 vCPU-minutes."]}}